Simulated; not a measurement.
{"formula": "Rb2Li2HfTe4", "space_group": "C222", "property": "refractive index and optical absorption", "method": {"name": "r²SCAN+rVV10 by independent particles, moved to HSE06's gap, without excitons, local fields, phonons or spin–orbit coupling", "program": "dft", "known_error": "In our tests on 54 crystals with direct gaps over 1.2 eV, it missed the refractive index measured below the gap by 3% on average, while Abbe numbers were about a quarter too high, and absorption near the edge was often only half the measured."}, "notes": ["If p, d or f levels of Te form a band edge, spin–orbit coupling mixes them, which can brighten a weak or forbidden transition, though not one that parity forbids, and can shrink the spread between polarisations.", "The onsets share the error of HSE06's gap. In our tests on 150 semiconductors to which it gave 1 to 4 eV, HSE06 missed the measured gap by 0.3 eV on average, and was up to about 1 eV too narrow in ionic ones.", "Coordinates of k are in the reciprocal axes of the conventional cell.", "The remaining notes are on the crystal's structure and ground state.", "The gap in r²SCAN+rVV10 is typically 20 to 30% too narrow, by our tests."], "structure": {"cell": {"a": 6.583, "b": 14.551, "c": 6.567}, "sites": [["Rb", "4k", 0.25, 0.25, 0.2566], ["Li", "2a", 0, 0, 0], ["Li", "2c", 0.5, 0, 0.5], ["Hf", "2b", 0, 0.5, 0], ["Te", "8l", 0.2403, 0.3941, 0.7601]], "relaxed_in": "r²SCAN+rVV10", "starting_structure": "a calculated one, made by putting other elements into a structure from the Materials Project or the Crystallography Open Database and relaxing it with the learned potential PET-OMat"}, "values": {"refractive_index_at_long_wavelengths": 2.24, "electronic_permittivity": 5.04, "refractive_index_at_589_nm": 2.43, "refractive_index_at_589_nm_by_polarisation": {"along a": 2.43, "along b": 2.46, "along c": 2.4}, "birefringence_at_long_wavelengths": 0.035, "birefringence_at_589_nm": 0.059, "abbe_number": null, "onset_of_direct_absorption_at_1_per_μm_eV": 2.95, "onset_above_band_gap_eV": 0.53, "onset_of_direct_absorption_at_10_per_μm_eV": 3.21, "direct_absorption_at_589_nm_per_μm": 0, "efficiency_of_an_ideal_solar_cell_0.5_μm_thick_by_direct_absorption_percent": 7.1}, "ground_state": {"method": "r²SCAN+rVV10", "program": "dft", "energy_above_hull_meV_per_atom": 2, "magnetic_order": "none"}, "notes_on_the_results": {"notes": ["Every transition is moved up by 0.42 eV, which makes the least direct gap 2.51 eV, as in HSE06. The band gap in HSE06 is 2.43 eV, and without phonons nothing is absorbed between the two.", "The transition across r²SCAN+rVV10's least direct gap, at the zone-boundary point k = (0, 0, 0.5), is weak: its Kane energy 2|p|²/m is 0.34 eV, as a mean over polarisations (1.0 along a, 0.00 along b and 0.00 along c). The first transition at that point whose mean Kane energy is 1 eV or more lies 1.34 eV higher.", "Direct absorption that is under 1 per μm, but can still matter in a thick piece, begins at the least direct gap of 2.51 eV.", "Some polarisation reaches 1 per μm at 2.57 eV, and at 3.07 eV all of them do, a spread of 0.50 eV. By axis, it is first reached at 2.57 eV along a, 3.07 eV along b and 2.98 eV along c.", "Up to 10 eV, the mean ε₂, smoothed by 0.1 eV, has peaks of 8.5 at 3.9 eV, 7.1 at 4.5 eV and 7.1 at 6.6 eV.", "The mean index rises by 0.1976 from 656 to 486 nm, for an Abbe number of 7.3, which doesn't count, since the crystal absorbs at or near those wavelengths.", "Sunlight (AM1.5G) offers 7.2 mA/cm² above the band gap of 2.43 eV, of which a film 500 nm thick on a mirror, with no reflection at its front, absorbs 3.6 by direct transitions. With only the radiative loss of a perfect absorber with that gap, a film's efficiency would be 7.1%.", "Spin–orbit coupling, which is left out, narrows the band gap by 0.05 eV, but hardly changes the least direct one."]}, "run_times": {"this_property": ["HSE06 single point with band energies (9 atoms, 36 k-points, bands at 5 k-points): 18 s on 16 vCPUs (AMD EPYC).", "r²SCAN+rVV10 single point with independent-particle optics (9 atoms, 75 k-points, 116 bands, k·p interpolation between the k-points): 37 s on 4 vCPUs (AMD EPYC).", "r²SCAN+rVV10 single point with independent-particle optics (9 atoms, 75 k-points, 1 k-point for the optics, 24 empty bands): 70 s on 4 vCPUs (Intel Xeon).", "Together these used 12 vCPU-minutes."]}}